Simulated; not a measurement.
{"formula": "BaCu6Ge2S8", "space_group": "Pbcm", "property": "point defect", "of": {"defect": "Cu vacancy", "site": ["Cu", "8e", 0.4424, 0.5926, 0.5469]}, "method": {"name": "DD-RSH-CAM supercell at one k-point, with the atoms held where r²SCAN left them after a search in PBEsol, and corrected for its size", "program": "VASP 6.6.1, with our DFT code for the band gap and the permittivities, and pydefect 0.10.1 for the correction"}, "notes": ["The remaining notes are on the crystal's structure and ground state.", "r²SCAN puts Cu's and Ag's filled d levels too high, so such a compound's gap is typically 0.6 to 1.1 eV too narrow, and can close."], "caution": "Some of these results are doubtful; see the notes after them.", "structure": {"cell": {"a": 6.109, "b": 11.979, "c": 17.485}, "sites": [["Ba", "4d", 0.0693, 0.2281, 0.25], ["Cu", "8e", 0.0517, 0.0042, 0.6285], ["Cu", "8e", 0.4424, 0.5926, 0.5469], ["Cu", "8e", 0.4924, 0.2059, 0.1247], ["Ge", "4c", 0.0082, 0.25, 0], ["Ge", "4d", 0.4566, 0.9573, 0.25], ["S", "4d", 0.1903, 0.4962, 0.25], ["S", "4d", 0.4219, 0.7716, 0.25], ["S", "8e", 0.2251, 0.63, 0.0556], ["S", "8e", 0.2285, 0.1656, 0.584], ["S", "8e", 0.3128, 0.0269, 0.1404]], "relaxed_in": "r²SCAN", "starting_structure": "a calculated one from the Materials Project"}, "values": {"host_band_gap_eV": 2.58, "stable_charges": [0, -1], "transition_levels": [{"charges": "0/-1", "above_valence_band_eV": null, "below_conduction_band_eV": null}]}, "ground_state": {"method": "r²SCAN", "program": "our DFT code", "energy_above_hull_meV_per_atom": 24, "magnetic_order": "none"}, "notes_on_the_results": {"notes": ["Charges from +1 to −1 were calculated, in a supercell of 136 atoms whose images lie 12.2 Å apart. There, at one mean-value k-point, away from Γ, VASP relaxed ten defect structures with PBEsol, and then, with r²SCAN, the best at each charge that the defect held. A relaxation stops, often at its first step in the second functional, once it is predicted to gain under 4 meV more in the first or 8 meV in the second, and that gain is counted. One that runs out of steps may have up to 50 meV left. The size correction (after Kumagai and Oba) uses a static permittivity of 11.2 to 12.6 by axis. Of three sites it is on the one that is lowest at a charge of −1, by 0.06 and 0.15 eV in PBEsol. Its other charges were started only there, and on another site its levels may differ.", "VASP then ran DD-RSH-CAM on two of the defect's structures and on the perfect cell, with the atoms held. Those are the states that were stable in r²SCAN or might become so, and the hybrid hasn't tested any other charge. The valence-band top is the perfect cell's highest level, moved by r²SCAN's step from its k-point to the true top, and the gap of 2.6 eV is DD-RSH-CAM's by our DFT code. DD-RSH-CAM's share of exact exchange falls from 100% at short range to 12% at long range, which is the inverse of the crystal's electronic permittivity, and is half way between at 0.4 Å. In our tests DD-RSH-CAM gives Cu₂O its measured gap, but makes those of CuCl, CuBr and CuI 0.5 to 0.8 eV too wide.", "A carrier is widely spread in the hybrid. In so small a cell its exchange with itself and the size correction then make its level too deep, so that isn't settled. In our tests such acceptors came out 0.15 to 0.35 eV deeper than measured.", "As the Fermi level rises through the gap, the defect's charge goes from 0 to −1. (0/−1) isn't settled, and came out 0.22 eV above the valence-band top and 2.36 eV below the conduction-band bottom. No positive state was found to be stable in the gap.", "Counting from the valence-band top, the study from r²SCAN's energies, in HSE06's gap of 2.1 eV, has (0/−1) shallow, about 0.09 eV from the valence-band top by a hydrogen-like model.", "At a charge of −1, its 3 nearest S (at first 2.27 to 2.31 Å away) move about 0.1 Å outwards. At a charge of 0, with one unpaired electron, its 3 nearest S (at first 2.27 to 2.31 Å away) move by 0.1 to 0.3 Å outwards.", "At a charge of 0 a carrier has a wide orbital, which in so small a cell gains up to 0.16 eV too much by exchange with itself, so it may be bound that much less."], "on_the_method": {"known_error": "This sort of defect wasn't checked systematically, but donors' levels deeper than 0.1 eV were 0.4 eV from measured ones on average, and anion vacancies' 0.2 eV."}}, "run_times": {"this_property": ["Our DFT code, r²SCAN DFPT permittivity and Born charges with their ground state (68 atoms, 24 k-points, further k-points of its own for the field's response): 7.8 min on 16 vCPUs (AMD EPYC).", "Our DFT code, RPA@r²SCAN dielectric matrix at one q-point with its ground state (68 atoms, 2 k-points, 5,337 empty bands, 100 eV screening cutoff): 55 min on 16 vCPUs (AMD EPYC).", "Our DFT code, DD-RSH-CAM single point (68 atoms, 4 k-points): 11 min on 32 vCPUs (AMD EPYC).", "Our DFT code, DD-RSH-CAM's screened stand-in single point with band energies (68 atoms, 4 k-points, bands at 3 k-points): 15 min on 32 vCPUs (AMD EPYC).", "Our DFT code, r²SCAN single point (68 atoms, 8 k-points): 21 s on 16 vCPUs (AMD EPYC).", "Our DFT code, HSE06 single point with band energies (68 atoms, 4 k-points, bands at 3 k-points): 11 min on 32 vCPUs (AMD EPYC).", "Our DFT code, r²SCAN single point with band energies (68 atoms, 20 k-points, bands at 4 k-points): 33 s on 16 vCPUs (AMD EPYC).", "Our DFT code, r²SCAN DFPT Γ-point phonons, permittivity and Born charges with their ground state (68 atoms, 24 k-points, further k-points of its own for the field's response): 22 min on 16 vCPUs (AMD EPYC).", "pydefect, finite-size charge corrections, 10 runs: 2 to 3 s each on 4 vCPUs, summing to 23 s.", "Its runs, timed or not, include those on the perfect crystal, and the semilocal search for the defect's structures."]}}